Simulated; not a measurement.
{"property": "capture of carriers at a defect's level", "host": "monoclinic ZrO₂", "formula": "ZrO2", "space_group": "P2_1/c", "defect": "an interstitial N", "symbol": "N_i", "level": "(+4/+3)", "method": "Every value is calculated by DFT, and not measured, in our plane-wave PAW DFT code. Each is under its method's name: the screened hybrid HSE06; DD-r²SCAN, which is r²SCAN with a share of 1/ε∞ = 0.206 of unscreened exact exchange; the middle-range hybrid HISS; or plain r²SCAN, whose gap is too narrow. The cell has 144 sites, on r²SCAN's lattice, with one mean-value k-point and smooth cutoffs centred on 510 eV (HSE06 and HISS) and 540 eV (DD-r²SCAN and r²SCAN). Each charge's start came from a search of many sites, shapes and spins in r²SCAN and HSE06. HSE06 relaxed those starts. To find two states that a downhill path joins, one charge's structure is then given the other charge and relaxed. Each method relaxed both states at those spins, and followed each along the line through the minima, with closed shells kept unpolarised. Lower electronic states were searched for at both minima's structures, and not at the other points. The points take a looser SCF tolerance than the default, which moved a test's energy by under 0.2 meV. Where the carrier leaves its orbital on the defect, the difference of the two curves is extended as a straight line. Levels have Kumagai and Oba's correction (Phys. Rev. B 89, 195205), and count from that method's own band edges. The ions beyond the cell are added, as a second vibration that a point charge displaces, to the relaxation energies, Huang–Rhys factors, light, barriers and cross-sections. Cross-sections follow Alkauskas, Yan and Van de Walle (Phys. Rev. B 90, 075202), on each method's anharmonic curves. All take HSE06's electron–phonon coupling with the bands within 26 meV of the edge, uncorrected for the cell's charge, and a point charge's Sommerfeld factor at HSE06's harmonic mean mass. That analysis is by our own code. There is no spin–orbit coupling, dispersion term, vibrational entropy or narrowing of the gap by vibrations.", "lab_check": {"result": "This kind missed most of the marks that were set before it was compared with measurements. Only its levels passed. The figures are HSE06's, mostly for Si, Ge and GaN, and no gate oxide or silicon nitride was checked.", "levels": "Passed in HSE06 and DD-r²SCAN, and missed in the other two. 55 of 57 were found, and missed by 0.13 eV on average (10% of the gap), and by up to 0.67. DD-r²SCAN's missed by 0.13, HISS's by 0.18 and r²SCAN's by 0.28. Differences within a host missed by 0.14 eV, which is 90% of their mean size, though those over 0.2 eV had the right sign in 93% of pairs. The only three in oxides (Ga₂O₃ and ZnO) were all about 0.4 eV too shallow (34 to 71% of their depth). HSE06's gaps of GaN and AlN are 8% too narrow, and the other hybrids' 5 to 16% too wide. Oxides' gaps may be further off.", "relaxation_energies": "Missed. 20 were too large by 0.17 eV on average (53% of the measured mean), as an offset and not a factor, and the other hybrids' were larger still. In GaN about 0.07 eV of that comes from how the measured ones are defined. Changes within a host were good to 28%, and those over 0.1 eV had the right sign in 96% of pairs. Ten phonon energies were 37% too low, largely as they leave out the ions beyond the cell.", "light": "Missed. All 16 energies were too low, by 0.45 eV on average (17%; DD-r²SCAN's missed by 12% and HISS's by 11%) and by up to 1.3 in ZnO, though changes over 0.2 eV within a host all had the right sign. Ten widths in GaN were within 11% on average, but their order was unreliable.", "cross_sections": "Missed badly. 30 of 44 got a value. The 16 that release under three times their relaxation energy were off by a median factor of 10, and by up to 10⁵. The other 14 were off by a median factor of about 6,000, and by up to 10¹⁰ or more, nearly all too low, as were all 7 at attractive centres.", "barriers": "Missed. The cross-sections' own had a value for only 11, which missed by 0.02 eV on average, or as much as their size. Of the 16 classical barriers on the curves, 8 were under 0.1 eV, and the rest were 0.12 to 2.3 eV. So a high barrier or a small cross-section here doesn't show that the real capture is slow."}, "known_error": "A random sample, of 69 levels of 25 defects, was repeated in HSE06 in a cell about twice as large, at one k-point. In gaps over 2 eV the levels moved by 0.3% of the gap on average, the relaxation energies by 1.5% of their mean and the barriers by 5% of theirs. In narrower gaps those were 1.3%, 7% and 27%, the last mostly in a few cases. Cross-sections typically moved under twofold, but at worst by over 10⁵ (in Ge). By the later, fuller set of those repeats, about one in nine distances between the minima, and one in seven Huang–Rhys factors, moved by 10% or more. Searching 26 crossings in all coordinates changed their barriers by about 20% of their mean, and lowered 5 by over 0.1 eV. In a small cell, VASP's HSE06 repeated 172 sums of the two relaxation energies to 0.3% of their mean in the wider gaps, and to 0.5% in the narrower. In one more it ended in another electronic state, and was 55% higher. A barrier that rests on an extended curve is rough. Searching 47 defects again, with three times the random moves, found a state that was over 0.1 eV lower at 5 of their 154 stable charges (3%), all in oxides.", "definitions": "Q is the mass-weighted distance along the straight line from the higher charge's minimum (x = 0) to the lower's (x = 1). A charge's relaxation energy is its energy at the other's structure above its own minimum. Its phonon energy is from the cell's curvature along Q about that minimum, and its Huang–Rhys factor counts the phonons in its relaxation. A barrier on the curves is the least classical energy at which the two states meet, with the carrier at its band's edge. Tunnelling or a crossing off the line can make a real activation energy far lower, and a repulsive centre's field adds to it. Marcus's is (released − λ)²/4λ, for the mean relaxation energy λ, where the two are within twofold. A capture is inverted if it releases more than the final charge's relaxation energy. Light's energies are vertical ones, between the level and that band's edge. They're given where they lie in the gap and both charges keep the carrier on the defect, and don't show that it glows. A width is at half height, for a Gaussian. It takes one vibration along the line for all those in the cell, and so is narrower than they would give wherever soft and stiff ones both take part. A cross-section is for direct capture by many phonons alone, into one final structure, and is the coefficient over √(3kT/m), with the density-of-states mass. It leaves out capture through excited or hydrogen-like states, other vibrations, Auger capture and light, so a real one can be far larger. The carrier is taken to be in its band, though many oxides trap holes by themselves. A host's atom between the sites, with an empty site beside it, has sometimes just swung aside by about 1 Å, with its bonds whole. A small v is a vacancy.", "notes_with_values_in_HSE06_unless_they_name_another_method": ["In this host HSE06 traps a hole with no defect, about 0.18 eV from its band's edge. So a defect binds one only by as much as its level is deeper than that.", "Some of these results are doubtful; see the notes after them."], "band_gap_eV": {"HSE06": 5.29, "DD-r²SCAN": 6.01, "HISS": 6.14, "r²SCAN": 4.15}, "level_above_valence_band_eV": {"HSE06": 0.02, "DD-r²SCAN": 0.41, "HISS": 0.5}, "distance_between_the_minima_u½Å": {"HSE06": 2.56, "DD-r²SCAN": 2.65, "HISS": 2.77}, "longest_move_of_an_atom_Å": {"HSE06": 0.14, "DD-r²SCAN": 0.16, "HISS": 0.17}, "part_of_each_relaxation_energy_from_ions_beyond_the_cell_eV": 0.27, "states": [{"charge": 4, "net_spin_μB": 1, "structure_in_HSE06": "One N lies between the sites, with 2 O at 1.24 to 1.25 Å and 2 Zr at 2.44 to 2.71 Å.", "relaxation_is_a_rough_one_from_an_extended_curve_in": "HSE06, DD-r²SCAN and HISS", "relaxation_energy_eV": {"HSE06": 1.03, "DD-r²SCAN": 1.19, "HISS": 1.34}, "phonon_energy_meV": {"HSE06": 32, "DD-r²SCAN": 33, "HISS": 35}, "Huang_Rhys_factor": {"HSE06": 27.0, "DD-r²SCAN": 30.0, "HISS": 34.0}}, {"charge": 3, "net_spin_μB": 0, "structure_in_HSE06": "One N lies between the sites, with 2 O at 1.24 to 1.25 Å and 2 Zr at 2.48 to 2.70 Å.", "relaxation_energy_eV": {"HSE06": 1.28, "DD-r²SCAN": 1.35, "HISS": 1.47}, "phonon_energy_meV": {"HSE06": 37, "DD-r²SCAN": 37, "HISS": 37}, "Huang_Rhys_factor": {"HSE06": 31.0, "DD-r²SCAN": 32.0, "HISS": 35.0}}], "electron_capture": {"reaction": "N_i(+4) + e⁻ → N_i(+3)", "centre": "attractive", "energy_released_eV": {"HSE06": 5.27, "DD-r²SCAN": 5.6, "HISS": 5.64}, "barrier_rests_on_an_extended_curve_in": "HSE06 and DD-r²SCAN", "barrier_on_the_curves_eV": {"HSE06": "over 2.5", "DD-r²SCAN": "over 2.5", "HISS": "over 2.5"}, "Marcus's_barrier_eV": {"HSE06": "over 2.5", "DD-r²SCAN": "over 2.5", "HISS": "over 2.5"}, "emitted_light_eV": {"HSE06": 3.99, "DD-r²SCAN": 4.25, "HISS": 4.18}, "its_width_at_0_K_eV": {"HSE06": 0.59, "DD-r²SCAN": 0.59, "HISS": 0.6}, "doubts_on_the_cross_section": "In HSE06 the capture releases over three times its relaxation energy, where one vibration gives far too little, and other routes usually take over. An attractive centre often captures much faster through its hydrogen-like states.", "direct_multiphonon_cross_section_at_300_K_cm²": {"HSE06": "under 1e-24", "DD-r²SCAN": "under 1e-24", "HISS": "under 1e-24"}, "in_HSE06": {"coupling_eV_per_u½Å": 0.0086, "coupling_taken_at": "N_i(+4)", "Sommerfeld_factor_at_300_K": 39.0}}, "hole_capture": {"reaction": "N_i(+3) + h⁺ → N_i(+4)", "centre": "repulsive", "energy_released_eV": {"HSE06": 0.02, "DD-r²SCAN": 0.41, "HISS": 0.5}, "barrier_rests_on_an_extended_curve_in": "HSE06 and DD-r²SCAN", "Marcus's_barrier_eV": {"HSE06": 0.28, "DD-r²SCAN": 0.14, "HISS": 0.15}, "absorbed_light_that_frees_the_carrier_eV": {"HSE06": 1.3, "DD-r²SCAN": 1.76, "HISS": 1.96}, "doubts_on_the_cross_section": "A point charge overstates the repulsion of so heavy or weakly screened a carrier.", "direct_multiphonon_cross_section_at_300_K_cm²": {"HSE06": 1.4e-24, "DD-r²SCAN": 3.6e-22, "HISS": 2.5e-22}, "its_range_among_the_hybrids_in_decades": 2.4, "in_HSE06": {"coupling_eV_per_u½Å": 0.072, "coupling_taken_at": "N_i(+4)", "Sommerfeld_factor_at_300_K": 4.4e-07, "coefficient_at_300_K_cm³_per_s": 8.8e-18, "cross_section_cm²": {"150 K": "under 1e-24", "450 K": 1.7e-22}}}, "agreement_between_methods": {"the_level_lies": {"in the gap's lower half": "HSE06, DD-r²SCAN and HISS"}, "the_lower_barrier_on_the_curves_is": {"the hole's": "HSE06, DD-r²SCAN and HISS"}, "the_electron's_capture_is": {"inverted": "HSE06, DD-r²SCAN and HISS"}, "the_hole's_capture_is": {"not inverted": "HSE06, DD-r²SCAN and HISS"}, "range_of_λ_among_the_hybrids_as_percent_of_its_mean": 19}, "atoms_in_HSE06": {"orbital_that_takes_the_carrier": "By Löwdin's projections at x = 0.5 and one k-point, which can make like atoms differ, it has 53% on O7 (mostly p), 13% on O5 (mostly p), 6% on O9 (mostly p) and 6% on O10 (mostly p), and 16% on the half of the atoms that is furthest from the defect.", "columns": "atom | place at x = 0, in Å from the defect's middle | move to x = 1, in Å | moments at x = 0 and 1, in μB | Bader charges likewise", "nearest_atoms": ["N1 | 0.00 0.00 0.00 | 0.00 0.00 -0.03 | 0.00 0.00 | 0.57 0.58", "O1 | 0.30 0.89 -0.80 | 0.00 -0.02 -0.05 | 0.00 0.00 | -0.70 -0.71", "O2 | 0.63 -1.06 -0.22 | 0.00 0.00 -0.01 | 0.00 0.00 | -0.73 -0.74", "Zr1 | -1.34 0.34 2.00 | 0.04 0.07 0.04 | 0.00 0.00 | 2.74 2.74", "O3 | -2.07 -1.16 0.64 | 0.01 0.01 0.01 | 0.00 0.00 | -1.37 -1.37", "O4 | 0.41 -0.76 2.38 | -0.01 0.02 -0.02 | 0.00 0.00 | -1.33 -1.33", "O5 | -0.20 2.00 1.55 | 0.00 0.04 -0.14 | 0.14 0.00 | -1.26 -1.32", "Zr2 | 2.44 0.01 -1.17 | 0.00 -0.01 0.00 | 0.00 0.00 | 2.68 2.67", "O6 | -1.52 -1.17 -1.98 | 0.00 0.01 0.00 | 0.00 0.00 | -1.39 -1.39", "Zr3 | -1.01 2.79 -0.48 | 0.01 -0.01 0.00 | 0.01 0.00 | 2.72 2.72", "O7 | -0.47 1.14 3.89 | -0.09 -0.07 0.04 | 0.71 0.00 | -0.87 -1.33", "O8 | 2.78 -1.18 3.25 | -0.03 0.02 0.00 | 0.00 0.00 | -1.38 -1.39", "Zr4 | 1.30 -0.07 4.25 | -0.13 0.05 0.00 | 0.00 0.00 | 2.73 2.74", "O9 | -0.05 -1.39 5.00 | 0.04 -0.11 -0.02 | 0.04 0.00 | -1.31 -1.33", "Zr5 | -1.84 2.67 4.70 | 0.08 -0.10 -0.04 | 0.00 0.00 | 2.75 2.75", "O10 | -0.96 1.84 6.48 | -0.02 0.06 0.08 | 0.04 0.00 | -1.32 -1.33", "O11 | -2.86 4.14 5.90 | 0.00 0.01 0.00 | 0.00 0.00 | -1.38 -1.38"]}, "curves_in_HSE06": {"columns": "x | Q in u½Å | the cell's energy in eV above its own minimum, of N_i(+4) | of N_i(+3). Brackets mark a point that the curve leaves out, as one charge's electrons are changing their state there or before it, and a dash one that wasn't obtained.", "points": ["-1.71 | -4.38 | 2.605 | (6.504)", "-1.26 | -3.24 | 1.404 | 4.783", "-0.84 | -2.14 | 0.607 | 3.290", "-0.43 | -1.10 | 0.155 | 2.032", "0.00 | 0.00 | 0.000 | 1.014", "0.25 | 0.64 | 0.049 | 0.577", "0.50 | 1.28 | 0.182 | 0.260", "0.75 | 1.92 | (0.351) | 0.066", "1.00 | 2.56 | (0.440) | 0.000", "1.37 | 3.50 | (0.596) | 0.146", "1.74 | 4.46 | (1.036) | 0.609", "2.11 | 5.42 | (1.806) | 1.410", "2.50 | 6.40 | – | 2.611"]}, "host_crystal": {"primitive_cell_Å": ["5.1534 0.0000 -0.0098", "0.0000 5.2249 0.0000", "-0.8617 0.0000 5.2606"], "supercell_matrix": [[-1, -2, -1], [1, -2, 1], [-2, 1, 1]], "nearest_image_Å": 12.5, "means_over_directions_in_r²SCAN": {"optical_permittivity": 4.86, "static_permittivity": 20.1, "mean_longitudinal_optical_phonon_meV": 87}, "masses_of_one_band_and_valley_in_HSE06": {"electron": {"density_of_states": 3.1, "harmonic_mean": 1.4}, "hole": {"density_of_states": 3.3, "harmonic_mean": 2.6}}}, "notes_on_the_results": {"notes_with_values_in_HSE06_unless_they_name_another_method": ["This N_i(+4) lies 0.29 eV above the lowest that was found at that charge, and so is metastable. The level between the two charges' lowest states is at 0.31 eV from the valence band's edge.", "N_i(+4) is never the lowest charge (a negative U), by at least 0.10 eV: +5 and +3 are equal at 0.40 eV from the valence band's edge.", "In r²SCAN a carrier spread over the cell on relaxing, so there are no values.", "With no defect, this host traps two holes in HSE06 as an O–O bond, and this level is little deeper than that, if at all. "]}, "run_times": ["HSE06 relaxation and search for lower electronic states in our DFT code, 4 runs (145 atoms): 23 to 40 s each on one H100.", "HSE06 in our DFT code: both charges' relaxations, the points of both curves, and the searches for lower electronic states (145 atoms): 187 s on one H100.", "HSE06 relaxation of the perfect supercell, and band edges in the primitive cell, in our DFT code (144 atoms): 16 s on one H200.", "HSE06 electron–phonon couplings with the band edges in our DFT code (145 atoms): 105 s on one H100.", "DD-r²SCAN in our DFT code: both charges' relaxations, the points of both curves, and the searches for lower electronic states (145 atoms): 241 s on one H100.", "DD-r²SCAN relaxation of the perfect supercell, and band edges in the primitive cell, in our DFT code (144 atoms): 24 s on one H200.", "HISS in our DFT code: both charges' relaxations, the points of both curves, and the searches for lower electronic states (145 atoms): 237 s on one H100.", "HISS relaxation of the perfect supercell, and band edges in the primitive cell, in our DFT code (144 atoms): 33 s on one H200.", "r²SCAN in our DFT code: both charges' relaxations, the points of both curves, and the searches for lower electronic states (145 atoms): 958 s on 32 vCPUs (Intel Xeon Platinum 8488C).", "r²SCAN relaxation of the perfect supercell, and band edges in the primitive cell, in our DFT code (144 atoms): 12 s on 32 vCPUs (AMD EPYC)."]}